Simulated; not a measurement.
{"formula": "BaY2Ge3O10", "space_group": "P2_1/m", "property": "relaxed structure and formation energy", "method": {"name": "r²SCAN", "program": "dft", "known_error": "On oxides and halides in our tests, it missed measured formation enthalpies by 0.07 eV per atom and volumes by 1% on average. Its competing phases and elements may have used any of our builds. Put on one zero, their energies agreed within 0.13 meV per atom in nine of ten, but about one magnetic run in fifty ended in another state."}, "notes": ["A learned potential took the relaxation's first steps, and DFT finished it. No distortion of lower symmetry was looked for, except any that an order of spins or orbitals brings, so the crystal may be unstable against one.", "The hull is built from a list of measured and predicted phases of these elements, in the same method. Most of those were relaxed by a learned potential and then loosely by DFT, which in a few left the potential's cell as it was.", "In our tests the cohesive energies of 22 transition metals missed by 0.4 eV per atom on average, and a compound carries its elements' errors in proportion.", "A label such as Ge1 counts that element's sites, in the structure's order.", "The formation energy is relative to bcc Ba, hcp Y (ferromagnetic in r²SCAN, unlike the real metal; the moments lower that metal by about 40 meV per Y atom), diamond Ge and O₂ molecules.", "Our list of phases has no other structure of this formula, so none was compared.", "The gap in r²SCAN is typically 20 to 30% too narrow, by our tests."], "values": {"formation_energy_eV_per_atom": -2.748, "energy_above_hull_meV_per_atom": 2, "cohesive_energy_eV_per_atom": 5.89, "band_gap_eV": 4.4, "gap_is_direct": false, "least_direct_gap_eV": 4.42, "density_g_per_cm3": 4.93, "volume_Å3_per_atom": 14.6, "magnetic_order": "none", "dimensions_of_bonding": 3, "is_polar": false, "nearest_neighbours_Å": {"Ge–O": 1.73, "Y–O": 2.22, "Ba–O": 2.69}, "neighbours": {"Ba": "8 O at 2.69 to 3.23 Å [2 more O at 3.74 Å]", "Y": "6 O at 2.22 to 2.36 Å", "Ge1 and Ge2": "4 O at 1.73 to 1.81 Å [GeO₄ tetrahedron, angles 102 to 119°]", "O1": "1 Ge at 1.75 Å, 2 Y at 2.36 Å and 1 Ba at 2.86 Å", "O2": "1 Ge at 1.73 Å, 2 Y at 2.30 Å and 1 Ba at 3.23 Å", "O3": "1 Ge at 1.76 Å and 2 Y at 2.27 and 2.28 Å", "O4 and O6": "1 Ge at 1.73 Å, 1 Y at 2.22 Å and 1 Ba at 2.69 to 2.72 Å", "O5": "2 Ge at 1.77 and 1.81 Å (128° apart) and 1 Ba at 3.00 Å"}, "shortest_distances_of_other_pairs_Å": {"Ge–Ge": 3.23, "Y–Ge": 3.48, "Y–Y": 3.59, "Ba–Ge": 3.6}, "lowest_mixture_of_other_formulas": [{"formula": "Ba2Y2Ge4O13", "space_group": "C2/c", "share_of_atoms": 0.656, "formation_energy_eV_per_atom": -2.696, "structure_is_by_analogy": true}, {"formula": "Y2Ge2O7", "space_group": "Fd-3m", "share_of_atoms": 0.344, "formation_energy_eV_per_atom": -2.854, "structure_is_from": "the Materials Project"}], "energy_above_that_mixture_meV_per_atom": 2}, "structure": {"cell": {"a": 5.599, "b": 12.425, "c": 7.001, "beta": 106.41}, "sites": [["Ba", "2e", 0.2344, 0.25, 0.4879], ["Y", "4f", 0.1518, 0.6012, 0.1758], ["Ge", "2e", 0.4199, 0.25, 0.0246], ["Ge", "4f", 0.3052, 0.5523, 0.7017], ["O", "2e", 0.1202, 0.25, 0.8604], ["O", "2e", 0.6583, 0.25, 0.9119], ["O", "4f", 0.1165, 0.5402, 0.8633], ["O", "4f", 0.1358, 0.6174, 0.4875], ["O", "4f", 0.4318, 0.1384, 0.184], ["O", "4f", 0.4479, 0.0686, 0.6809]], "relaxed_in": "r²SCAN", "before_relaxation": {"source": "a guess, made by putting other elements into another crystal's structure, and relaxing or resizing it with learned potentials", "space_group": "P2_1/m", "cell": {"a": 5.596, "b": 12.465, "c": 6.999, "beta": 106.32}, "sites": [["Ba", "2e", 0.2362, 0.25, 0.4879], ["Y", "4f", 0.1523, 0.6012, 0.1754], ["Ge", "2e", 0.4196, 0.25, 0.0253], ["Ge", "4f", 0.3041, 0.5529, 0.7009], ["O", "2e", 0.1187, 0.25, 0.8627], ["O", "2e", 0.6554, 0.25, 0.9094], ["O", "4f", 0.1148, 0.5405, 0.8625], ["O", "4f", 0.1341, 0.618, 0.4872], ["O", "4f", 0.4333, 0.139, 0.1855], ["O", "4f", 0.4479, 0.0676, 0.6811]]}}, "notes_on_the_results": {"notes": ["Through its 8 O, Ba shares edges with 4 Y and 2 Ge, and corners with 6 Ge. Through its 6 O, Y shares edges with 2 Ba and 2 Y, and corners with 6 Ge. Through its 4 O, Ge1 shares edges with 2 Ba, and corners with 4 Y and 2 Ge (Ge–O–Ge 128°). Through its 4 O, Ge2 shares corners with 3 Ba, 4 Y and 1 Ge (Ge–O–Ge 128°).", "The relaxed crystal is itself among the listed phases, one built by analogy with a form of BaY₂Si₃O₁₀.", "No moments survive from a start with parallel spins.", "The band gap is indirect, from the zone-boundary point k = (0, 0, 0.5) to Γ. The least direct gap lies at Γ. Here k is in the reciprocal axes of the conventional cell."]}, "run_times": {"relaxation_and_ground_state": ["The learned potential PET-MAD, first guess at the structure, which DFT may not use (32 atoms): 15 s on 4 vCPUs (AMD EPYC).", "r²SCAN single point, 2 runs (32 atoms): 13 s (24 k-points, spin-polarised) and 17 s (80 k-points) on 16 vCPUs (AMD EPYC).", "r²SCAN relaxation (32 atoms, 24 k-points, 5 steps): 18 s on 16 vCPUs (AMD EPYC).", "r²SCAN single point with band energies, 2 runs (32 atoms, 24 k-points): 14 s (bands at 27 k-points) and 33 s (bands at 81 k-points) on 16 vCPUs (AMD EPYC).", "Together these used 26 vCPU-minutes."]}}